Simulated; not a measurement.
{"formula": "HgSe", "space_group": "F-43m", "property": "relaxed structure and ground state", "method": {"name": "BEEF-vdW", "program": "VASP 6.6.1", "in_general": "The crystal is relaxed with density functional theory in VASP, a plane-wave PAW code, using BEEF-vdW, a nonlocal van der Waals functional that was trained on molecules, solids and surfaces, with spin. DFT starts from a learned potential's guess (PET-MAD or PET-OMat) where that lies near the starting structure, and from the starting structure too where the guess goes far. A few collinear magnetic orders are tried wherever a moment survives, and the relaxation keeps the starting symmetry unless such an order lowers it. All this is at 0 K, for perfectly ordered crystals, without zero-point energy, spin–orbit coupling or a Hubbard U. VASP gives the energies, forces and stresses, and our own optimiser moves the atoms and the cell, with the stress corrected for the finite cutoff."}, "values": {"volume_Å3_per_atom": 31.86, "density_g_per_cm3": 7.29, "formation_energy_eV_per_atom": -0.069, "band_gap_eV": 0.0, "magnetic_order": "none"}, "structure": {"cell": {"a": 6.34}, "sites": [["Hg", "4a", 0, 0, 0], ["Se", "4c", 0.25, 0.25, 0.25]], "relaxed_in": "BEEF-vdW", "starting_structure": "a measured one from the Crystallography Open Database", "before_relaxation": {"space_group": "F-43m", "cell": {"a": 6.072}, "sites": [["Hg", "4a", 0, 0, 0], ["Se", "4c", 0.25, 0.25, 0.25]]}}, "measured": ["Measured at an unlisted temperature: a = 6.084 Å (Earley, American Mineralogist 35, 337, 1950; COD 9000047). The relaxed volume is 13.2% larger.", "The calculation began from the structure of COD 1538962 (Inorganic Materials (USSR) 25, 198, 1989)."], "notes_on_the_results": {"notes": ["Relaxed HgSe: space group F-43m, 2 atoms in the primitive cell, 31.86 Å³ per atom, 7.29 g/cm³", "Neighbours: Hg has 4 Se at 2.75 Å [HgSe₄ tetrahedron]. Se has 4 Hg at 2.75 Å.", "Formation energy: −0.069 eV per atom, from fcc Hg (space group Fm-3m, not its usual form; BEEF-vdW hardly binds mercury, so this is a much expanded insulator, and not the metal) and trigonal Se (space group P3_121).", "Magnetism: no moments. No lower state came from starting with parallel spins.", "Band gap (BEEF-vdW): none, or under 0.05 eV, as the valence and conduction bands touch or nearly do. The density of states at the Fermi level, averaged over about 0.1 eV, is under 0.02 per eV per atom."]}, "run_times": {"this_calculation": ["VASP, BEEF-vdW single point, 3 runs (2 atoms, light settings): from 13 s (4×4×4 k-mesh, spin-polarised) to 22 s (9×9×9 k-mesh, spin-polarised) on 16 vCPUs, summing to 49 s.", "The learned potential PET-OMat, finite-difference Hessian to precondition DFT's relaxation, 2 runs (2 atoms): 7 to 12 s each on 4 vCPUs (AMD EPYC).", "VASP, BEEF-vdW relaxation, 2 runs (2 atoms, 3 steps): 47 s (9×9×9 k-mesh) and 61 s (12×12×12 k-mesh) on 16 vCPUs (AMD EPYC).", "VASP, BEEF-vdW single point with band energies (2 atoms, 9×9×9 k-mesh, bands at 256 k-points): 41 s on 16 vCPUs (AMD EPYC).", "Together these used 54 vCPU-minutes."]}}